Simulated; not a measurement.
{"formula": "Sr5Pd2Sn", "space_group": "I4/mcm", "property": "Bader charges", "method": {"name": "r²SCAN, with Bader's analysis of the density", "program": "our DFT code", "known_error": "In our tests on over 100 crystals, our DFT code's and VASP's mean charges of an element differed by 0.01 e in the median, and by about 0.3 e at most, in perchlorates, where our DFT code's match a calculation with all the electrons."}, "notes": ["A Bader charge is not an oxidation state: in a salt it's usually smaller, and in an alloy it also counts how the atoms share the space.", "Our own script averages the atoms' charges, and gives any maximum of the density on a bond between two like atoms of a non-metal or metalloid to those atoms.", "The values leave out spin–orbit coupling."], "caution": "Some of these results are doubtful; see the notes after them.", "values": {"mean_charges_e": null}, "structure": {"cell": {"a": 8.348, "c": 15.323}, "sites": [["Sr", "4c", 0, 0, 0], ["Sr", "16l", 0.1707, 0.6707, 0.1372], ["Pd", "8h", 0.3813, 0.8813, 0], ["Sn", "4a", 0, 0, 0.25]], "relaxed_in": "r²SCAN", "starting_structure": "a calculated one from the Alexandria database"}, "ground_state": {"method": "r²SCAN", "program": "our DFT code", "energy_above_hull_meV_per_atom": 14, "magnetic_order": "ferromagnetic", "kind_of_order_is_decided_in_this_method": false}, "notes_on_the_results": {"notes": ["A run for this analysis departs from the ground state's: a moment differs by 0.33 μB. So one of the two isn't converged, or they are in different states. For that reason its figures, which follow, don't count as the crystal's values.", "Bader charges, in e, as each element's mean: Sr +1.21, Pd −1.76 and Sn −2.49.", "The density has maxima away from the nuclei, whose 0.04 electrons per formula unit belong to no atom.", "The atoms' regions have mean volumes, in Å³, of: Sr 24.2, Pd 39.8 and Sn 65.1.", "The remaining notes are on the crystal's structure and ground state.", "The magnetic order is undecided, since no order with opposed spins was tried. DFT often gives a metal weak moments that the real one lacks, so this one's may not be real."]}, "run_times": {"this_property": ["Our DFT code, r²SCAN single point with Bader charges (16 atoms, 200 k-points, spin-polarised): 94 s on 16 vCPUs (AMD EPYC)."]}}